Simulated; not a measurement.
{"formula": "Fe2PtGe", "space_group": "P4/mmm", "property": "Bader charges", "method": {"name": "r²SCAN, with Bader's analysis of the density", "program": "our DFT code", "known_error": "In our tests on over 100 crystals, our DFT code's and VASP's mean charges of an element differed by 0.01 e in the median, and by about 0.3 e at most, in perchlorates, where our DFT code's match a calculation with all the electrons."}, "notes": ["A Bader charge is not an oxidation state: in a salt it's usually smaller, and in an alloy it also counts how the atoms share the space.", "Our own script averages the atoms' charges, and gives any maximum of the density on a bond between two like atoms of a non-metal or metalloid to those atoms.", "Electrons between the atoms, as in an electride, count as an atom's unless the density has a maximum there.", "The values leave out spin–orbit coupling.", "The remaining notes are on the crystal's structure and ground state.", "r²SCAN puts the magnetic metals Cr, Fe and Co too low in energy beside many of their compounds, so one that has been made can seem unstable, most of all where that element is among its competing phases.", "r²SCAN can give a metal moments that are too large, or that the real one lacks, and can choose the wrong order."], "values": {"mean_charges_e": {"Fe": 0.51, "Pt": -1.13, "Ge": 0.11}, "mean_basin_volumes_Å3": {"Fe": 10.9, "Pt": 18.8, "Ge": 13.8}}, "structure": {"cell": {"a": 3.687, "c": 4.001}, "sites": [["Fe", "2e", 0, 0.5, 0.5], ["Pt", "1a", 0, 0, 0], ["Ge", "1c", 0.5, 0.5, 0]], "relaxed_in": "r²SCAN", "starting_structure": "a calculated one from the Alexandria database"}, "ground_state": {"method": "r²SCAN", "program": "our DFT code", "energy_above_hull_meV_per_atom": 86, "magnetic_order": "ferromagnetic"}, "run_times": {"this_property": ["Our DFT code, r²SCAN single point with Bader charges (4 atoms, 3,920 k-points, spin-polarised): 93 s on 4 vCPUs (Intel Xeon)."]}}